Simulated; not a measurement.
{"formula": "La5Co2Zn", "space_group": "I4/mcm", "property": "orbital make-up of the electronic states", "method": {"name": "r²SCAN, with Löwdin's projections of the states", "program": "our DFT code", "known_error": "In our tests on 61 crystals, our DFT code and VASP agreed within 0.05 eV on a centre and 1 point on a share nine times in ten, but another choice of orbitals often changes a share by 10 to 60% of itself, and typically moves a centre by 0.1 eV, or by 0.3 for an early metal's d and 0.7 for a metal's p."}, "notes": ["Our DFT code projects the states on free atoms' orbitals, made orthogonal by Löwdin's method, and our own script averages over energy, so counts and shares are approximate.", "A shell's centre is the mean energy of the middle 80% of its filled states, over all its element's atoms, and its marks are the means around their 10% and 90% points. Its count includes its share of the bonds, so a formally empty shell has one too.", "In our tests against measurement (in arXiv:1505.05245 and arXiv:2007.11150), r²SCAN put the d states of Zn and Cd 1.6 to 3.2 eV too high.", "Energies are from the Fermi level, and states are counted down to −12 eV, or −17 for La 5d and Zn 3d. A shell may have gaps between its marks, so its centre is a mean and needn't be a level. Weight in a distant band can pull a mark far out, and the centre too.", "Densities of states are of both spins, and are converged to about 5%, except beside narrow peaks and in dips. Those at the Fermi level are averaged over about 0.1 eV, so beside a steep edge they take in its tail.", "The rest of the states lies in shells that aren't named, such as most elements' outer s, or in no orbital, as between the atoms. Most metals' empty p shells aren't projected on, so their neighbours' counts and shares take in part of that weight.", "The d shell of La is wide enough to take in part of the neighbours' states, so its weight in the filled states and at the Fermi level can be too high.", "The f shell of La is empty in the free atom, so its count is mixed in from other states, and its weight in the filled states and at the Fermi level depends much on the projection.", "The remaining notes are on the crystal's structure and ground state.", "r²SCAN puts the magnetic metals Cr, Fe and Co too low in energy beside many of their compounds, so one that has been made can seem unstable, most of all where that element is among its competing phases.", "r²SCAN can give a metal moments that are too large, or that the real one lacks, and can choose the wrong order."], "caution": "The crystal's structure or ground state is in some doubt; see the notes after the results.", "structure": {"cell": {"a": 8.104, "c": 13.156}, "sites": [["La", "4c", 0, 0, 0], ["La", "16l", 0.1577, 0.6577, 0.1369], ["Co", "8h", 0.3675, 0.8675, 0], ["Zn", "4a", 0, 0, 0.25]], "relaxed_in": "r²SCAN", "starting_structure": "a calculated one from the Alexandria database"}, "values": {"filled_shells": {"La 5d": {"electrons_per_atom": 2.4, "centre_eV": -1.46, "lower_mark_eV": -3.4, "upper_mark_eV": -0.3}, "La 4f": {"electrons_per_atom": 0.2, "centre_eV": -1.02, "lower_mark_eV": -2.5, "upper_mark_eV": -0.2}, "Co 3d": {"electrons_per_atom": 7.8, "centre_eV": -1.72, "lower_mark_eV": -2.5, "upper_mark_eV": -0.7}, "Zn 3d": {"electrons_per_atom": 9.9, "centre_eV": -7.08, "lower_mark_eV": -7.1, "upper_mark_eV": -7.0}}, "states_at_the_fermi_level_per_eV_per_atom": 0.83, "mean_states_per_eV_per_atom_in_ranges_from_the_fermi_level": {"−1.5 to 0 eV": 1.3, "−0.3 to 0 eV": 0.85, "0 to 0.3 eV": 0.87, "0 to 1.5 eV": 1.33}, "shares_at_the_fermi_level_percent": {"La 5d": 57, "Co 3d": 17, "La 4f": 7, "the rest": 19}, "states_at_the_fermi_level_per_eV_per_atom_of_its_element": {"La 5d": 0.76, "La 4f": 0.097, "Co 3d": 0.57, "Zn 3d": 0.007}}, "ground_state": {"method": "r²SCAN", "program": "our DFT code", "energy_above_hull_meV_per_atom": 77, "magnetic_order": "antiferromagnetic"}, "notes_on_the_results": {"notes": ["Within 1.5 eV of the Fermi level the density of states, per eV and atom and averaged over about 0.1 eV, is highest (1.89) at +1.00 eV. Within 1.5 eV of the Fermi level it is lowest (0.83) at the Fermi level.", "The remaining notes are on the crystal's structure and ground state.", "In its magnetic order, a distortion strains the crystal by up to 0.4% and shifts atoms by up to 0.02 Å, which is averaged out in the structure that is given."]}, "run_times": {"this_property": ["Our DFT code, r²SCAN single point with density of states (32 atoms, 48 k-points, 384-point k-mesh for the density of states, spin-polarised): 4.4 min on 16 vCPUs (AMD EPYC)."]}}